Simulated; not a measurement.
{"formula": "C14H24Ag2F4O4S4", "space_group": "P-1", "property": "effective masses", "method": {"name": "r²SCAN+rVV10 without spin–orbit coupling or phonons, as the bare bands' conductivity masses, averaged over each edge's carriers at 300 K", "program": "The DFT code and BoltzTraP2 26.3.1"}, "notes": ["A carrier's mass is the harmonic mean over directions.", "The distance to the next band is the least at one k-point, among the states within 0.1 eV of the edge.", "A density-of-states mass gives the effective density of states at 300 K, and can lie under the conductivity mass where a band isn't parabolic.", "Coordinates of k are in the reciprocal axes of the conventional cell.", "The remaining notes are on the crystal's structure and ground state.", "r²SCAN+rVV10 puts Cu's and Ag's filled d levels too high, so such a compound's gap is typically 0.6 to 1.1 eV too narrow, and can close."], "caution": "Some of these results are doubtful; see the notes after them.", "values": {"electron_mass_mₑ": 8.2, "electron_masses_by_direction_mₑ": {"at 11° from c": 4.1, "at 13° from the normal to the bc plane": 13, "at 10° from the normal to the ac plane": 25}, "electron_mass_within_layers_mₑ": 7.0, "electron_density_of_states_mass_mₑ": 7.3, "effective_density_of_conduction_states_at_300_K_per_cm3": 4.9e+20, "conduction_bottom_at": "zone-boundary point k = (0.5, 0, −0.5)", "distance_to_the_next_conduction_band_eV": 0.29, "hole_mass_mₑ": 4.2, "hole_masses_by_direction_mₑ": {"at 7° from a": 2.3, "at 11° from b": 4.4, "normal to the ab plane": 23}, "hole_mass_within_layers_mₑ": 6.0, "hole_density_of_states_mass_mₑ": 4.4, "effective_density_of_valence_states_at_300_K_per_cm3": 2.3e+20, "valence_top_at": "zone-boundary point k = (0, 0.5, −0.5)", "distance_to_the_next_valence_band_eV": 0.09}, "structure": {"cell": {"a": 7.442, "b": 8.129, "c": 9.93, "alpha": 112.13, "beta": 107.23, "gamma": 94.25}, "sites": [["Ag", "2i", 0.0719, 0.1918, 0.0263], ["H", "2i", 0.0418, 0.5222, 0.3462], ["H", "2i", 0.0369, 0.3195, 0.3782], ["H", "2i", 0.1404, 0.6375, 0.1857], ["H", "2i", 0.2103, 0.5216, 0.5174], ["H", "2i", 0.2736, 0.5335, 0.0685], ["H", "2i", 0.3187, 0.7692, 0.8075], ["H", "2i", 0.2863, 0.5892, 0.8662], ["H", "2i", 0.3717, 0.9284, 0.3123], ["H", "2i", 0.4308, 0.6792, 0.424], ["H", "2i", 0.4554, 0.4374, 0.7046], ["H", "2i", 0.5146, 0.7454, 0.9488], ["H", "2i", 0.464, 0.1729, 0.7728], ["C", "2i", 0.1048, 0.0271, 0.5566], ["C", "2i", 0.1215, 0.1232, 0.7292], ["C", "2i", 0.1281, 0.4415, 0.3943], ["C", "2i", 0.2862, 0.6346, 0.1831], ["C", "2i", 0.3583, 0.7286, 0.9034], ["C", "2i", 0.3837, 0.8213, 0.2101], ["C", "2i", 0.4045, 0.5787, 0.3062], ["O", "2i", 0.0977, 0.0163, 0.7896], ["O", "2i", 0.1507, 0.2914, 0.7874], ["S", "2i", 0.2878, 0.8875, 0.0527], ["S", "2i", 0.2933, 0.3646, 0.2941], ["F", "2i", 0.1772, 0.8729, 0.5305], ["F", "2i", 0.2082, 0.1357, 0.5179]], "relaxed_in": "r²SCAN+rVV10", "starting_structure": "a measured one from the Crystallography Open Database"}, "ground_state": {"method": "r²SCAN+rVV10", "program": "dft", "energy_above_hull_meV_per_atom": 183, "magnetic_order": "none"}, "notes_on_the_results": {"notes": ["The remaining notes are on the crystal's structure and ground state.", "Its volume ends 6% smaller than in the measured structure from which it began. The calculation leaves out thermal and zero-point expansion."], "on_the_method": {"known_error": "We have no test on bands as narrow as its electrons' and holes', whose masses depend strongly on the functional, and whose real carriers often hop as small polarons."}}, "run_times": {"this_property": ["r²SCAN+rVV10 single point with band energies, 5 runs (52 atoms, 3×3×3 k-mesh): from 9 s (bands at 7 k-points) to 48 s (bands at 303 k-points) on 16 vCPUs (AMD EPYC), summing to 2.8 min.", "BoltzTraP2, band interpolation and Boltzmann transport (52 atoms, 4 bands, 332 irreducible k-points): 5 s on 4 vCPUs (Intel Xeon).", "Together these used 44 vCPU-minutes."]}}